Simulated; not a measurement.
{"formula": "CdZnO2", "space_group": "Pmn2_1", "property": "quasiparticle band gap", "method": {"name": "G₀W₀ from r²SCAN with the DFT code's correction for the incomplete basis and the self-energy's off-diagonal terms, without phonons or spin–orbit coupling, but for the values that name the coupling", "program": "The DFT code, with the basis correction and the off-diagonal terms from", "known_error": "In our tests on 8 compounds of Zn, G₀W₀ from r²SCAN with the basis correction and the self-energy's diagonal alone missed 4 measured band gaps by 0.3 eV on average (by 11% in the median) and by 0.6 at worst, and was too wide in 3 and too narrow in 1. It lay from 0.13 eV below to 1.20 eV above the 4 measured optical gaps, which excitons can lower, and differed from them by 18% in the median. Spin–orbit coupling was included in those tests. This record also has the off-diagonal terms, which usually narrow the gaps of Zn's oxides. With them and with spin–orbit coupling, in 3 compounds of Zn, G₀W₀ from r²SCAN missed 3 measured band gaps by 0.2 eV on average (by 9% in the median) and by 0.3 at worst, and was too wide in 2 and too narrow in 1."}, "notes": ["For the gap with spin–orbit coupling, each band edge is moved as the coupling moves it in r²SCAN.", "Excitons absorb light below this gap: by some tens of meV in a covalent semiconductor, by up to several tenths of an eV in an oxide, and by 1 to 4 eV where molecular ions or separate groups, such as NO₂⁻ or VO₄³⁻, hold them.", "Coordinates of k are in the reciprocal axes of the conventional cell."], "caution": "Some of these results are doubtful; see the notes after them.", "values": {"band_gap_eV": 1.56, "gap_type": "direct, or nearly so", "valence_top_at": "Γ", "conduction_bottom_at": "Γ", "least_direct_gap_eV": 1.56, "numerical_error_eV": 0.26, "quasiparticle_weight_at_valence_top": 0.69, "quasiparticle_weight_at_conduction_bottom": 0.76, "gap_between_the_same_states_in_r²SCAN_eV": 0.38, "gap_between_the_same_states_with_bare_exchange_eV": 8.7, "band_gap_with_spin_orbit_eV": 1.54, "least_direct_gap_with_spin_orbit_eV": 1.54}, "structure": {"cell": {"a": 3.366, "b": 6.925, "c": 4.734}, "sites": [["Cd", "2a", 0, 0.1399, 0], ["Zn", "2a", 0, 0.6143, 0.0076], ["O", "2a", 0, 0.3991, 0.7321], ["O", "2a", 0, 0.8571, 0.7968]], "relaxed_in": "r²SCAN", "starting_structure": "a calculated one from the Alexandria database"}, "ground_state": {"method": "r²SCAN", "program": "dft", "energy_above_hull_meV_per_atom": 66, "band_gap_eV": 0.38, "magnetic_order": "none"}, "notes_on_the_results": {"notes": ["Other k-points, in another valley or along a flat band, lie so near an edge in energy that whether the gap is direct is too close to tell. Taken at face value, the valence band is 0.03 eV lower at a point near k = (0, 0.5, 0.14) than at Γ.", "On 648 k-points, with the screening and the empty bands cut off at 100 eV, G₀W₀'s gap is an unconverged 0.98 eV between the two states that form the edges with the basis correction, but before the bands mix. Extrapolating the mesh, from 288 and 648 points, changes that by +0.06 eV. The DFT code's own correction for the incomplete basis, taken from two further runs on 288 k-points, one without it and one with it and with the program's own choice of bands and screening cutoff, changes it by +0.60 eV. The self-energy's off-diagonal terms, which let the bands mix, are from one more run on that mesh, and change the gap by −0.09 eV. The numerical error is about ±0.26 eV, mostly from the basis. The basis's share of that error isn't measured for this crystal, but is taken as 40% of the correction, and at least 0.25 eV. That of the mixing isn't estimated, and is left out.", "G₀W₀ more than doubles r²SCAN's gap, so it depends more than usual on that start. In our tests on 14 such crystals (with an extrapolated basis), a start from HSE06 gave 0.1 to 1.3 eV more, with a median of 0.45.", "Where r²SCAN mixes Zn's filled 3d levels into the valence top, the off-diagonal terms can undo part of that and raise the top, though no second code has checked by how much.", "The weights Z, the gaps between the same states and any remark on the bands' order are for the states before they mix.", "The compact d levels of Cd and Zn converge very slowly with the basis in GW, so where they form a band edge, the gap rests on the DFT code's correction for that basis, and may be off by a few tenths of an eV. Its accuracy isn't established for Cd and Zn, where the error may be larger.", "Spin–orbit coupling changes r²SCAN's gap by under 0.02 eV.", "The quasiparticle equation is linearised, but for the off-diagonal terms' effect, which is the difference between its roots with and without them. The weights Z are from the runs without the basis correction.", "The DFT code gives the quasiparticle levels and their correction for the basis, and our own scripts extrapolate them in k-points and interpolate them onto a denser mesh of k-points.", "The remaining notes are on the crystal's structure and ground state.", "Another structure of this formula, one from Alexandria in space group Pna2_1, lies 25 meV per atom below the crystal."]}, "run_times": {"this_property": ["G₀W₀@r²SCAN quasiparticle energies with their ground state (8 atoms, 64 k-points, 295 bands, 100 eV screening cutoff): 65 s on 4 vCPUs (Intel Xeon).", "G₀W₀@r²SCAN quasiparticle energies with their ground state (8 atoms, 140 k-points, 295 bands, 100 eV screening cutoff): 2.1 min on 16 vCPUs (Intel Xeon).", "G₀W₀@r²SCAN quasiparticle energies with their ground state, 2 runs (8 atoms, 295 bands, 100 eV screening cutoff): 86 s (288 k-points) and 5.9 min (648 k-points) on 60 vCPUs (Intel Xeon).", "r²SCAN single point with band energies, 4 runs (8 atoms, 210 k-points): from 12 s (bands at 46 k-points) to 32 s (bands at 119 k-points) on 4 vCPUs (Intel Xeon), summing to 84 s.", "G₀W₀@r²SCAN quasiparticle energies without the basis correction, with their ground state (8 atoms, 288 k-points, 295 bands, 100 eV screening cutoff): 18 min on 4 vCPUs (Intel Xeon).", "G₀W₀@r²SCAN quasiparticle energies with the basis correction, with their ground state (8 atoms, 288 k-points, 204 bands, 100 eV screening cutoff): 20 min on 4 vCPUs (Intel Xeon).", "G₀W₀@r²SCAN quasiparticle energies with the basis correction and off-diagonal terms, with their ground state (8 atoms, 288 k-points, 204 bands, 100 eV screening cutoff): 15 min on 4 vCPUs (Intel Xeon).", "r²SCAN+SOC single point with band energies (8 atoms, 120 k-points, with a search for the band edges over many further k-points): 15 s on 16 vCPUs (Intel Xeon).", "Together these used 12 vCPU-hours."]}}